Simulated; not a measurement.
{"formula": "La3CuSiS7", "space_group": "P6_3", "property": "point defect", "of": {"defect": "S vacancy", "site": ["S", "6c", 0.1161, 0.5899, 0.2752]}, "method": {"name": "DD-RSH-CAM supercell at one k-point, with the atoms held where r²SCAN left them after a search in PBEsol, and corrected for its size", "program": "VASP 6.6.1, with our DFT code for the band gap and the permittivities, and pydefect 0.10.1 for the correction", "known_error": "Seven anion vacancies' levels were 0.2 eV from measured ones on average."}, "notes": ["Only the nearest neighbours are listed, so longer bonds may be left out.", "The remaining notes are on the crystal's structure and ground state.", "r²SCAN puts Cu's and Ag's filled d levels too high, so such a compound's gap is typically 0.6 to 1.1 eV too narrow, and can close."], "caution": "Some of these results are doubtful; see the notes after them.", "values": {"host_band_gap_eV": 3.05, "stable_charges": [2, 0], "further_charges_may_be_stable": true, "transition_levels": [{"charges": "+2/0", "above_valence_band_eV": 1.74, "below_conduction_band_eV": 1.31}]}, "structure": {"cell": {"a": 10.358, "c": 5.851}, "sites": [["La", "6c", 0.1233, 0.3568, 0], ["Cu", "2a", 0, 0, 0.0223], ["Si", "2b", "1/3", "2/3", 0.4138], ["S", "2b", "1/3", "2/3", 0.7732], ["S", "6c", 0.0843, 0.2466, 0.5135], ["S", "6c", 0.1161, 0.5899, 0.2752]], "relaxed_in": "r²SCAN", "starting_structure": "a calculated one from the Materials Project"}, "ground_state": {"method": "r²SCAN", "program": "our DFT code", "energy_above_hull_meV_per_atom": 0, "magnetic_order": "none"}, "notes_on_the_results": {"notes": ["Charges from +2 to 0 were calculated, in a supercell of 48 atoms whose images lie 10.4 Å apart. There, at one mean-value k-point, away from Γ, VASP relaxed eight defect structures with PBEsol, and then, with r²SCAN, the best at each charge that the defect held. A relaxation stops, often at its first step in the second functional, once it is predicted to gain under 4 meV more in the first or 8 meV in the second, and that gain is counted. One that runs out of steps may have up to 50 meV left. The size correction (after Kumagai and Oba) uses a static permittivity of 14.1 to 15.8 by axis. Of three sites it is on the one that is lowest at a charge of +2, by 0.44 and 0.80 eV in PBEsol. Its other charges were started only there, and on another site its levels may differ.", "VASP then ran DD-RSH-CAM on three of the defect's structures and on the perfect cell, with the atoms held. Those are the states that were stable in r²SCAN or might become so, and the hybrid hasn't tested any other charge. The valence-band top is the perfect cell's highest level, moved by r²SCAN's step from its k-point to the true top, and the gap of 3.1 eV is DD-RSH-CAM's by our DFT code. DD-RSH-CAM's share of exact exchange falls from 100% at short range to 15% at long range, which is the inverse of the crystal's electronic permittivity, and is half way between at 0.4 Å. In our tests DD-RSH-CAM gives Cu₂O its measured gap, but makes those of CuCl, CuBr and CuI 0.5 to 0.8 eV too wide.", "As the Fermi level rises through the gap, the defect's charge goes from +2 to 0. (+2/0) lies 1.74 eV above the valence-band top and 1.31 eV below the conduction-band bottom. It takes more than one electron at once (negative U), and there the charge +1 lies 0.33 eV higher. No negative state was found to be stable in the gap.", "Counting from the valence-band top, the study from r²SCAN's energies, in HSE06's gap of 2.7 eV, has (+2/0) at 1.31 eV. That puts (+2/0) 1.36 eV below HSE06's conduction-band bottom.", "At a charge of +2, one Si atom nearby moves 1.3 Å away from the site, and then has 4 S at 2.08 to 2.29 Å. At a charge of 0, its nearest Si (at first 2.14 Å away) moves about 0.3 Å inwards.", "Much of the conduction-band bottom lies on La, whose 4f levels r²SCAN misplaces, so the defect's levels are less sure than usual. No run was made at a negative charge, since the search stops where PBEsol shows no level of the defect's own for more electrons, so such a state isn't ruled out."]}, "run_times": {"this_property": ["Our DFT code, r²SCAN DFPT permittivity and Born charges with their ground state (24 atoms, 45 k-points, further k-points of its own for the field's response): 49 s on 16 vCPUs (AMD EPYC).", "Our DFT code, RPA@r²SCAN dielectric matrix at one q-point with its ground state (24 atoms, 2 k-points, 2,268 empty bands, 100 eV screening cutoff): 2.0 min on 16 vCPUs (AMD EPYC).", "Our DFT code, DD-RSH-CAM single point (24 atoms, 36 k-points): 2.0 min on 32 vCPUs (AMD EPYC).", "Our DFT code, DD-RSH-CAM's screened stand-in single point with band energies (24 atoms, 36 k-points, bands at 2 k-points): 3.9 min on 32 vCPUs (AMD EPYC).", "Our DFT code, r²SCAN single point (24 atoms, 36 k-points): 25 s on 4 vCPUs (AMD EPYC).", "Our DFT code, HSE06 single point with band energies (24 atoms, 36 k-points, bands at 2 k-points): 3.6 min on 32 vCPUs (AMD EPYC).", "Our DFT code, r²SCAN single point with band energies (24 atoms, 45 k-points, bands at 4 k-points): 33 s on 4 vCPUs (AMD EPYC).", "Our DFT code, r²SCAN DFPT Γ-point phonons, permittivity and Born charges with their ground state (24 atoms, 45 k-points, further k-points of its own for the field's response): 2.7 min on 16 vCPUs (AMD EPYC).", "pydefect, finite-size charge corrections, 10 runs: 2 to 4 s each on 4 vCPUs (AMD EPYC), summing to 26 s.", "Its runs, timed or not, include those on the perfect crystal, and the semilocal search for the defect's structures."]}}